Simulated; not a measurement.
{"reaction": "SiMe3(CH2SiMe3) → SiMe3 + CH2SiMe3", "what": "Loss of CH2SiMe3 from trimethyl(trimethylsilylmethyl)silane as a radical, in the gas", "ligands": {"Me": "methyl", "CH2SiMe3": "trimethylsilylmethyl"}, "about": "Each species is calculated as one uncharged molecule in vacuum, in its lowest form found, whatever its form in a real solid, liquid or vapour. Molecules are chosen to fill series, and some have never been made.", "series": ["Loss of CH2SiMe3 from MMe3(CH2SiMe3) as a radical, in the gas", "Loss of X from SiMe3X as a radical, in the gas", "Loss of CH2SiMe3 from Si(CH2SiMe3)Z3 as a radical, in the gas"], "method": {"program": "The DFT code, in Gaussian basis sets, with all electrons and scalar relativity (X2C).", "structures": "Shapes, conformers and spins were searched with the learned potential OrbMol-v2. The lowest few of each spin were then relaxed in PBE0-D3(BJ), which also gave the harmonic vibrations. That used x2c-TZVPPall on C and H, and the energies' basis on other atoms.", "energies": "Single points on those structures, each with a search for lower electronic states, in x2c-TZVPPall (quadruple zeta from K on) with added diffuse functions, and with no counterpoise correction. Open shells are unrestricted, and so is a singlet where that lowers it. Each species has the spin that is lowest in ωB97M-V, which is the main method. ωB97M(2) is a double hybrid.", "CCSD(T)": "On restricted Hartree–Fock orbitals, in x2c-TZVPPall, plus MP2's change on going to x2c-QZVPPall with added diffuse functions. Hf to Hg instead have cc-pwCVTZ-PP and cc-pwCVQZ-PP, with core potentials. The valence is correlated, with any shells just under it, and the rest is frozen. It isn't extrapolated to a complete basis.", "thermal_terms": "An ideal gas at 1 bar, of rigid rotors with PBE0-D3(BJ)'s unscaled harmonic vibrations. The entropy of modes under about 100 cm⁻¹ is damped by Grimme's formula. Only one conformer counts, so entropies and free energies of floppy molecules are rough. All the methods share these terms, and the spin–orbit shift.", "charges_and_bond_orders": "Intrinsic charges and spin populations come from the DFT code's own form of intrinsic atomic orbitals, and bond orders are Wiberg–Mayer indices in similar orbitals.", "spin_orbit_coupling": "Only degenerate radicals' first-order lowering is counted, from their PBE0 orbitals, or for a free atom from the DFT code's built-in PBE atom."}, "check_against_measurements": "On 36 measured main-group bond enthalpies (nearly all to H, halogens or alkyls, and none of them to Ga or In), ωB97M-V is off by a mean of 10 kJ/mol (3.1%), and passes the marks that were set beforehand. Its changes between like molecules are 18% off, and 40 of the 40 clear ones have the right sign. The other methods' mean errors are PBE0-D3(BJ) 4.7% on 39, r²SCAN-D4 5.4% on 39, ωB97M(2) 3.3%, CCSD(T) 3.3% on 38. Cases that the two ωB97M functionals were probably fitted to don't count for those.", "check_of_the_search": "Of 139 random reactions that were searched again, with 2.5 times the effort and other random starts, 0 of 263 species and 2 of 32 saddles came out over 4 kJ/mol lower. The largest fall in a barrier was 41 kJ/mol (13%). The reaction enthalpies moved by a mean of 0.1 kJ/mol (0.04%). That leaves out 1 whose repeat hadn't ended.", "products_less_reactants": {"enthalpy_at_298_K_kJ_per_mol": {"ωB97M-V": 394.0, "PBE0-D3(BJ)": 370.7, "r²SCAN-D4": 353.2, "ωB97M(2)": 391.6, "CCSD(T)": 384.2}, "agreement": "The 5 values agree on its sign. They span 41 kJ/mol, or 10% of ωB97M-V's.", "its_parts_kJ_per_mol": {"ωB97M-V electronic energy": 406.9, "spin–orbit shift": 0.0, "PBE0-D3(BJ) zero-point energy": -16.3, "heating to 298 K": 3.5}, "PBE0-D3(BJ)_entropy_at_298_K_J_per_mol_K": 208, "ωB97M-V_Gibbs_energy_at_1_bar_kJ_per_mol": {"298 K": 332, "500 K": 289, "700 K": 246}, "D3(BJ)_dispersion's_part_of_PBE0's_value_kJ_per_mol": 20.6}, "the_broken_bond_in_PBE0-D3(BJ)": {"ligand": "CH2SiMe3", "distances_Å": {"Si–C": 1.877}, "bond_order": 0.88, "relaxed_force_constant_N_per_m": 273, "ligand's_intrinsic_charge_e": -0.29, "ligand's_Bader_charge_e": -0.71, "electronic_energy_to_part_the_unrelaxed_fragments_kJ_per_mol": 428, "their_relaxation_afterwards_kJ_per_mol": {"the rest": -1, "the ligand": -45}}, "ceilings_on_the_rate": {"method": "A rough ceiling, as no path was searched: the equilibrium constant, times the rate at which the two products would rejoin if every collision of hard spheres 5 Å across did so, and at most kT/h. A barrier to rejoining, a change of spin or the need to line up makes the real rate lower, perhaps by powers of ten. It's the forward rate alone, in the high-pressure limit, so a small molecule at a reactor's pressure can be far slower, and a surface far faster. The rates aren't checked against measurements, and an error of 10 kJ/mol changes one 8-fold at 300 °C. The methods share their entropies, whose error can be tenfold too, and isn't in the spread.", "200 °C": {"log10_of_the_rate_per_s": {"ωB97M-V": -22.7, "PBE0-D3(BJ)": -20.2, "r²SCAN-D4": -18.2, "ωB97M(2)": -22.5, "CCSD(T)": -21.6}, "spread_across_methods_in_powers_of_ten": 4.5, "in_ωB97M-V": {"set_by": "the products' parting", "ΔH_kJ_per_mol": 393, "log10_of_the_prefactor_of_exp(−ΔH/RT)_per_s": 20.7}}, "300 °C": {"log10_of_the_rate_per_s": {"ωB97M-V": -15.1, "PBE0-D3(BJ)": -13.0, "r²SCAN-D4": -11.4, "ωB97M(2)": -14.9, "CCSD(T)": -14.2}, "spread_across_methods_in_powers_of_ten": 3.7, "in_ωB97M-V": {"set_by": "the products' parting", "ΔH_kJ_per_mol": 393, "log10_of_the_prefactor_of_exp(−ΔH/RT)_per_s": 20.6}}, "400 °C": {"log10_of_the_rate_per_s": {"ωB97M-V": -9.8, "PBE0-D3(BJ)": -8.0, "r²SCAN-D4": -6.7, "ωB97M(2)": -9.6, "CCSD(T)": -9.1}, "spread_across_methods_in_powers_of_ten": 3.2, "in_ωB97M-V": {"set_by": "the products' parting", "ΔH_kJ_per_mol": 392, "log10_of_the_prefactor_of_exp(−ΔH/RT)_per_s": 20.6}}}, "species": [{"species": "SiMe3(CH2SiMe3)", "name": "trimethyl(trimethylsilylmethyl)silane", "formula": "C7H20Si2", "spin": "singlet", "starts_relaxed": {"by the learned potential": 32, "by DFT, until clearly higher": 2}, "in_PBE0-D3(BJ)": {"bonds_to_the_centre": [{"ligand": "Me", "count": 3, "distances_Å": {"Si–C": 1.877}, "bond_order": 0.89, "relaxed_force_constant_N_per_m": 281, "ligand's_intrinsic_charge_e": -0.3}, {"ligand": "CH2SiMe3", "count": 1, "distances_Å": {"Si–C": 1.877}, "bond_order": 0.88, "relaxed_force_constant_N_per_m": 273, "ligand's_intrinsic_charge_e": -0.29}], "angles_degrees": {"C–Si–C": [108, 109, 110, 112]}, "centre's_charge_e": {"intrinsic": 1.19, "Bader": 2.85}, "dipole_moment_D": 0.15, "highest_filled_level_eV": -7.72, "orbital_gap_eV": 7.41, "zero_point_energy_kJ_per_mol": 654.0, "entropy_at_298_K_J_per_mol_K": 516, "strongest_harmonic_infrared_bands_[cm⁻¹,km/mol]": [[858, 331], [865, 188], [1065, 158], [1272, 149], [3126, 129]], "atoms_Å": "Si 0.000 0.000 0.000; C -0.633 -1.402 1.075; H -1.249 -2.097 0.498; H 0.195 -1.969 1.507; H -1.242 -1.022 1.899; C 0.998 -0.731 -1.411; H 1.857 -1.289 -1.031; H 0.387 -1.421 -1.997; H 1.372 0.040 -2.085; C -1.476 0.925 -0.700; H -2.064 1.395 0.092; H -2.133 0.239 -1.239; H -1.170 1.707 -1.398; C 2.978 3.488 1.430; Si 1.536 2.834 0.422; C 0.077 3.991 0.646; C 2.037 2.811 -1.386; C 1.090 1.119 1.040; H 2.732 3.517 2.494; H 3.250 4.500 1.122; H 3.861 2.854 1.310; H -0.229 4.036 1.694; H 0.339 5.006 0.334; H -0.787 3.674 0.060; H 2.361 3.806 -1.703; H 2.865 2.120 -1.562; H 1.209 2.512 -2.032; H 2.021 0.571 1.231; H 0.613 1.245 2.019"}}, {"species": "SiMe3", "name": "trimethylsilicon", "formula": "C3H9Si", "spin": "doublet", "⟨S²⟩_in_ωB97M-V": 0.751, "starts_relaxed": {"by the learned potential": 16, "by DFT, until clearly higher": 1}, "in_PBE0-D3(BJ)": {"bonds_to_the_centre": [{"ligand": "Me", "count": 3, "distances_Å": {"Si–C": 1.879}, "bond_order": 0.93, "relaxed_force_constant_N_per_m": 273, "ligand's_intrinsic_charge_e": -0.28}], "angles_degrees": {"C–Si–C": [110]}, "centre's_charge_e": {"intrinsic": 0.85, "Bader": 2.1}, "centre's_intrinsic_spin_population": 0.89, "dipole_moment_D": 0.73, "highest_filled_level_eV": -5.2, "orbital_gap_eV": 3.71, "zero_point_energy_kJ_per_mol": 287.4, "entropy_at_298_K_J_per_mol_K": 337, "strongest_harmonic_infrared_bands_[cm⁻¹,km/mol]": [[725, 30], [860, 192], [1261, 46], [3029, 30], [3112, 22]], "atoms_Å": "Si 0.000 0.000 0.000; C 0.054 0.152 1.872; H -0.564 -0.611 2.349; H 1.072 0.048 2.250; H -0.323 1.133 2.182; C 1.090 1.308 -0.794; H 0.731 2.309 -0.529; H 1.080 1.225 -1.882; H 2.124 1.222 -0.457; C -1.767 0.159 -0.618; H -2.412 -0.603 -0.177; H -2.173 1.140 -0.350; H -1.819 0.059 -1.704"}}, {"species": "CH2SiMe3", "name": "trimethylsilylmethyl radical", "formula": "C4H11Si", "smiles": "[CH2][Si](C)(C)C", "spin": "doublet", "⟨S²⟩_in_ωB97M-V": 0.753}], "run_times": ["search over shapes, conformers and spins, with the learned potential OrbMol-v2, 3 runs (13 to 29 atoms): 18 to 81 s each on 4 vCPUs (AMD EPYC).", "PBE0-D3(BJ) relaxations and vibrations, in the DFT code (29 atoms): 108 s on 16 vCPUs (AMD EPYC).", "single points in four functionals, with PBE0's charges and bond orders, in the DFT code (29 atoms): 97 s on 16 vCPUs (AMD EPYC).", "PBE0-D3(BJ) relaxations and vibrations, in the DFT code, 2 runs (13 to 16 atoms): 30 to 125 s each on 4 vCPUs (AMD EPYC).", "single points in four functionals, with PBE0's charges and bond orders, in the DFT code, 2 runs (13 to 16 atoms): 47 to 114 s each on 4 vCPUs (AMD EPYC).", "CCSD(T) in a triple-zeta basis, and MP2 in a quadruple-zeta one, in the DFT code (29 atoms): 26 s on one H200.", "CCSD(T) in a triple-zeta basis, and MP2 in a quadruple-zeta one, in the DFT code, 2 runs (13 to 16 atoms): 43 to 222 s each on 16 vCPUs (AMD EPYC).", "PBE0-D3(BJ) single points of the two unrelaxed fragments, in the DFT code (13 atoms): 10 s on 8 vCPUs (AMD EPYC)."]}